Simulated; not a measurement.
{"material": "Er₃Si₅ on GaN(000-1)", "family": "contacts to nitride semiconductors", "design": {"semiconductor": "GaN", "face": "(000-1)", "contact": "Er3Si5"}, "name": "Er₃Si₅ on GaN(000-1)", "semiconductor": "GaN", "semiconductor_face": "(000-1)", "contact": "Er3Si5", "contact_structure": "AlB₂ type with ordered vacancies", "contact_space_group": "P-62m", "spin": "none, so any magnetic order is left out", "terminating_element": null, "segregated_element": null, "method": "Periodic cells of alternating semiconductor and contact, each with two interfaces and its own orientation of the contact, which takes the strain. The learned potential PET-MAD chose each cell's endings and arrangement. Our DFT code then relaxed all but the semiconductor's middle in r²SCAN (PAW, 480 eV). That build's own runs of the bulk crystals set its energies and levels against tables of the crystals' lattices, energies of formation and HSE06 band edges. A barrier joins r²SCAN's Fermi level to the bulk's HSE06 band edges through the electrostatic potential in that middle, with spin–orbit coupling in the valence edge. It is the named face's, and the interface energy is the mean of that face's and the opposite one's. The interface energy is against the bulk semiconductor and the strained contact, whose strain energy is the learned potential's, at the chemical potentials given, which are in the middle of any range that is left free, and against the pure element for any added atoms. That with no reservoir has each cell at the potentials that favour it least, of those that the two crystals allow. A relaxation has settled once its forces are under 0.12 eV/Å and the next step promises under 0.03 eV, or once they are under 0.35 eV/Å and two steps have gained under 0.03 eV.", "check_against_measurements": {"summary": "This method failed its comparison with measurements on such contacts. Against published electron barriers of 13 contacts on GaN and AlN, it was 1.16 eV off (root mean square), though studies of n-type and p-type layers differ by more than that among themselves. Within one study, the difference between two contacts was 1.00 eV off, which is worse than the 0.42 eV of predicting none. AlGaN₂, BN, most compounds and interface energies are unchecked. That comparison came before the search was made to favour stoichiometric faces, and a rerun of most of its cases was still worse than predicting none. The calculated gaps of GaN and AlN are 3.15 and 5.61 eV, against a measured 3.43 (Liu et al., MRS Proceedings) and 6.02 (Physical Review B 82, 075208, 2010). So these values are this method's, and aren't known to be a real contact's.", "properties": {}}, "notes": ["with one cell, the barrier is that of the arrangement found, and another search could give a different one", "on this polar face the barrier is rough, as the potential's slope in the semiconductor's middle is followed in a straight line to the face", "the 4f electrons of Er are held in the core, as for a trivalent atom", "every interface is clean and at 0 K; the search lets the outer 3 to 4 Å of each crystal mix, which for a reactive metal can take up most or all of the contact, as that may be only 11 Å thick", "the search is short and can miss the lowest arrangement, and the barriers have no image lowering or band bending", "the k-mesh is shifted to leave out the zone's centre, so states at a band's very edge aren't sampled; a negative barrier means that the Fermi level lies in the band, and its size is rough", "VASP supplied the band edges' small steps from the k-mesh to the true extrema, and the spin–orbit shift", "the learned potential was given Y in place of Er", "in choosing the cells, any more or less N than a stoichiometric face has was priced at whichever end of the semiconductor's range of chemical potentials favours it least", "the search could add or remove outer atoms, so the element that meets the contact needn't be the one that usually ends this face"], "caution": "Some of these results are doubtful; see the notes after them.", "electron_barrier_eV": 0.09, "hole_barrier_eV": 3.06, "hse06_band_gap_eV": 3.15, "interface_energy_J_per_m2": 0.11, "interface_energy_with_no_reservoir_J_per_m2": 1.38, "values_are": "means over the cells", "cells_without_a_result": 0, "barrier_standard_error_eV": 0.27, "barrier_standard_error_is": "from the 0.27 eV by which such a contact's cells usually scatter", "chemical_potentials_against_the_elements_eV": {"Ga": -0.65, "N": -0.65, "Er": -0.91, "Si": -0.54}, "cells": [{"contact_face": "(0001)", "contact_strains_percent": [-2.3, -2.3], "area_angstrom2": 35.2, "formula": "Er13Ga31N34Si15", "electron_barrier_eV": 0.09, "hole_barrier_eV": 3.06, "interface_energy_J_per_m2": 0.11, "rough_electron_barrier_at_the_opposite_face_eV": 0.54, "depth_of_the_deepest_atom_whose_bonding_differs_from_the_bulks_angstrom": 5.1, "k_mesh": [6, 6, 1], "largest_force_eV_per_angstrom": 0.18, "relaxation_settled": true, "thickest_mixed_layer_angstrom": 1.0, "contact_atoms": 28, "contact_atoms_over_3.6_angstrom_from_the_semiconductors": 17, "structure_from_the_learned_potential": {"lattice_angstrom": [[6.377, 0.0, 0.0], [3.188, 5.523, 0.0], [2.23, 0.387, 36.816]], "species": ["Si", "Si", "Si", "Si", "Si", "Er", "Er", "Er", "N", "N", "N", "Ga", "Ga", "Ga", "N", "Ga", "N", "N", "Ga", "Ga", "Ga", "Ga", "N", "N", "N", "N", "Ga", "Ga", "Ga", "Ga", "N", "N", "N", "N", "Ga", "Ga", "Ga", "Ga", "N", "N", "N", "N", "Ga", "Ga", "Ga", "Ga", "N", "N", "N", "N", "Ga", "Ga", "Ga", "Ga", "N", "N", "N", "N", "Ga", "Ga", "Ga", "Ga", "N", "N", "N", "N", "Er", "Ga", "Ga", "Ga", "N", "N", "N", "N", "Er", "Er", "Er", "Si", "Si", "Si", "Si", "Si", "Er", "Er", "Er", "Si", "Si", "Si", "Si", "Si", "Er", "Er", "Er"], "cartesian_positions_angstrom": [[7.975, 5.068, -13.325], [2.455, -0.083, -13.252], [6.289, 1.376, -13.238], [2.437, 2.862, -13.23], [4.795, 3.222, -13.237], [3.749, 5.03, -10.935], [3.721, 1.404, -10.938], [6.902, 3.182, -10.872], [7.969, 5.091, -10.112], [1.616, 1.302, -10.07], [4.785, 3.244, -9.569], [4.777, -0.069, -8.288], [1.6, 0.949, -8.184], [3.495, 3.417, -7.912], [3.285, 5.388, -7.489], [6.011, 3.442, -7.816], [3.096, -0.112, -7.453], [7.953, 2.788, -7.483], [0.01, -0.007, -5.506], [1.595, 2.767, -5.49], [3.184, 0.004, -5.489], [4.782, 2.759, -5.56], [4.788, 0.921, -4.905], [6.376, 3.683, -4.87], [1.592, 0.924, -4.886], [3.19, 3.678, -4.874], [4.783, 0.92, -2.917], [6.377, 3.682, -2.917], [1.594, 0.92, -2.917], [3.188, 3.682, -2.917], [0.0, 0.0, -2.277], [1.594, 2.761, -2.277], [3.188, 0.0, -2.277], [4.783, 2.761, -2.277], [0.0, 0.0, -0.32], [1.594, 2.761, -0.32], [3.188, 0.0, -0.32], [4.783, 2.761, -0.32], [4.783, 0.92, 0.32], [6.377, 3.682, 0.32], [1.594, 0.92, 0.32], [3.188, 3.682, 0.32], [4.783, 0.92, 2.277], [6.377, 3.682, 2.277], [1.594, 0.92, 2.277], [3.188, 3.682, 2.277], [0.0, 0.0, 2.917], [1.594, 2.761, 2.917], [3.188, 0.0, 2.917], [4.783, 2.761, 2.917], [0.0, -0.007, 4.852], [1.602, 2.768, 4.85], [3.192, 0.004, 4.878], [4.775, 2.769, 4.851], [4.805, 0.937, 5.497], [6.377, 3.661, 5.494], [1.575, 0.934, 5.491], [3.186, 3.682, 5.575], [1.566, 0.937, 7.408], [6.373, 3.653, 7.413], [4.818, 0.947, 7.419], [3.183, 3.682, 7.54], [3.194, 0.007, 7.85], [0.007, 0.018, 8.202], [4.798, 2.766, 8.212], [7.942, 2.747, 8.218], [6.366, 5.522, 9.998], [-0.007, 0.01, 10.169], [7.909, 2.724, 10.188], [4.768, 2.766, 10.186], [3.152, 3.672, 10.74], [4.868, 0.97, 10.985], [1.475, 0.96, 11.125], [6.358, 3.584, 11.135], [6.119, 1.775, 12.741], [2.67, 3.705, 12.96], [5.861, 5.331, 12.962], [4.674, 3.196, 14.94], [4.665, 0.336, 14.969], [3.828, 5.462, 14.974], [2.194, 1.767, 15.0], [7.018, 3.595, 15.011], [5.895, 5.351, 17.119], [2.714, 3.712, 17.116], [6.059, 1.769, 17.126], [4.66, 0.331, 19.262], [7.021, 3.61, 19.26], [3.827, 5.455, 19.26], [4.66, 3.214, 19.263], [2.17, 1.77, 19.264], [5.9, 5.35, 21.393], [2.705, 3.711, 21.394], [6.07, 1.778, 21.394]]}, "structure_relaxed_in_r2scan": {"lattice_angstrom": [[6.377, 0.0, 0.0], [3.188, 5.523, 0.0], [2.156, 0.395, 36.446]], "species": ["Si", "Si", "Si", "Si", "Si", "Er", "Er", "Er", "N", "N", "N", "Ga", "Ga", "Ga", "N", "Ga", "N", "N", "Ga", "Ga", "Ga", "Ga", "N", "N", "N", "N", "Ga", "Ga", "Ga", "Ga", "N", "N", "N", "N", "Ga", "Ga", "Ga", "Ga", "N", "N", "N", "N", "Ga", "Ga", "Ga", "Ga", "N", "N", "N", "N", "Ga", "Ga", "Ga", "Ga", "N", "N", "N", "N", "Ga", "Ga", "Ga", "Ga", "N", "N", "N", "N", "Er", "Ga", "Ga", "Ga", "N", "N", "N", "N", "Er", "Er", "Er", "Si", "Si", "Si", "Si", "Si", "Er", "Er", "Er", "Si", "Si", "Si", "Si", "Si", "Er", "Er", "Er"], "cartesian_positions_angstrom": [[7.995, 5.051, -13.272], [2.469, -0.034, -13.244], [6.338, 1.341, -13.224], [2.476, 2.83, -13.175], [4.848, 3.221, -13.12], [3.742, 5.029, -11.013], [3.728, 1.358, -10.974], [6.992, 3.16, -10.973], [7.991, 5.032, -10.069], [1.624, 1.246, -10.079], [4.661, 3.113, -9.406], [4.696, 0.108, -8.32], [1.538, 0.919, -8.214], [3.235, 3.502, -8.108], [3.196, 5.403, -7.483], [5.905, 3.438, -7.804], [3.038, -0.127, -7.451], [7.884, 2.747, -7.478], [-0.009, -0.014, -5.522], [1.588, 2.76, -5.502], [3.174, 0.006, -5.501], [4.807, 2.769, -5.564], [4.779, 0.924, -4.892], [6.396, 3.696, -4.838], [1.577, 0.918, -4.875], [3.193, 3.668, -4.875], [4.783, 0.92, -2.917], [6.377, 3.682, -2.917], [1.594, 0.92, -2.917], [3.188, 3.682, -2.917], [0.0, 0.0, -2.277], [1.594, 2.761, -2.277], [3.188, 0.0, -2.277], [4.783, 2.761, -2.277], [0.0, 0.0, -0.32], [1.594, 2.761, -0.32], [3.188, 0.0, -0.32], [4.783, 2.761, -0.32], [4.783, 0.92, 0.32], [6.377, 3.682, 0.32], [1.594, 0.92, 0.32], [3.188, 3.682, 0.32], [4.783, 0.92, 2.277], [6.377, 3.682, 2.277], [1.594, 0.92, 2.277], [3.188, 3.682, 2.277], [0.0, 0.0, 2.917], [1.594, 2.761, 2.917], [3.188, 0.0, 2.917], [4.783, 2.761, 2.917], [0.005, -0.007, 4.863], [1.605, 2.766, 4.86], [3.196, 0.003, 4.886], [4.781, 2.767, 4.862], [4.806, 0.933, 5.487], [6.383, 3.666, 5.486], [1.586, 0.931, 5.484], [3.191, 3.68, 5.553], [1.577, 0.932, 7.424], [6.379, 3.655, 7.427], [4.819, 0.942, 7.43], [3.19, 3.677, 7.535], [3.199, 0.004, 7.877], [0.011, 0.01, 8.152], [4.801, 2.764, 8.174], [7.955, 2.748, 8.181], [6.422, 5.516, 10.037], [0.025, 0.007, 10.149], [7.944, 2.714, 10.186], [4.791, 2.768, 10.191], [3.172, 3.674, 10.737], [4.918, 0.979, 10.941], [1.515, 0.939, 11.027], [6.391, 3.577, 11.078], [6.158, 1.78, 12.744], [2.615, 3.791, 12.952], [5.793, 5.279, 12.957], [4.604, 3.173, 14.863], [4.618, 0.361, 14.876], [3.797, 5.463, 14.904], [2.165, 1.79, 14.896], [6.962, 3.592, 14.931], [5.859, 5.341, 16.96], [2.652, 3.756, 16.968], [6.041, 1.766, 16.976], [4.629, 0.323, 19.054], [6.97, 3.596, 19.065], [3.811, 5.45, 19.057], [4.59, 3.178, 19.078], [2.16, 1.777, 19.064], [5.864, 5.332, 21.129], [2.645, 3.73, 21.143], [6.054, 1.778, 21.135]]}}], "notes_on_the_results": {"notes": ["in cell 1 one or more of the contact's atoms have at least four N neighbours, as in their nitride, which the mixed layer's thickness can miss; the barrier is that of this reacted interface", "in cell 1 the two interfaces together hold much more N than the semiconductor's formula gives, as the search could add and remove atoms; a real contact with less N to draw on could have another barrier", "at electron barriers under 0.29 eV the Fermi level is inside r²SCAN's own conduction band, whose electrons may hold the barrier up", "the search could add or remove atoms at the chemical potentials given, as if from a reservoir, and the interface energy includes what that gained; had the two crystals been their only source, with pure elements left over, the same cells would give 1.38 J/m², or less if those elements reacted in turn", "the bulk lattices, and any relaxation that isn't's, with its printed forces, are from older builds, which hold a lanthanide's 4f shell in the core by other PAW files: pslibrary's, with an added f projector"]}, "run_times": ["structure search with the learned potential PET-MAD (93 atoms): 471 s on 16 vCPUs (AMD EPYC).", "r²SCAN relaxation in our DFT code (93 atoms): 83 s on 16 vCPUs (AMD EPYC).", "r²SCAN single point of a contact's cell in our DFT code (93 atoms): 71 s on 16 vCPUs (AMD EPYC).", "r²SCAN single point of the bulk semiconductor in our DFT code (4 atoms): 3 s on 16 vCPUs (AMD EPYC).", "r²SCAN single points of the bulk references in our DFT code, 2 runs (4 to 8 atoms): 4 to 15 s each on 8 vCPUs (AMD EPYC).", "r²SCAN single points of the bulk references in our DFT code, 4 runs (2 to 4 atoms): 4 to 7 s each on 16 vCPUs (AMD EPYC, Intel Xeon)."]}